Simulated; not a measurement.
{"formula": "Ti2Rh2SbAs", "space_group": "Pm", "property": "point defect", "of": {"defect": "interstitial H"}, "method": {"name": "HSE06 supercell at one k-point, with the atoms held where r²SCAN left them after a search in PBEsol, and corrected for its size", "program": "VASP 6.6.1, with our DFT code for the band gap and the permittivities, and pydefect 0.10.1 for the correction", "known_error": "Hydrogen's levels were 0.09 eV from measured ones on average in eight semiconductors."}, "notes": ["Charges from +1 to −1 were calculated, in a supercell of 72 atoms whose images lie 10.4 Å apart. There, at one mean-value k-point, away from Γ, VASP relaxed 16 defect structures with PBEsol, and then, with r²SCAN, the best at each charge that the defect held. A relaxation stops, often at its first step in the second functional, once it is predicted to gain under 4 meV more in the first or 8 meV in the second, and that gain is counted. One that runs out of steps may have up to 50 meV left. The size correction (after Kumagai and Oba) uses a static permittivity of 25 to 26 by axis.", "Only its likeliest places were calculated, so a lower one may have been missed. Only the nearest neighbours are listed, so longer bonds may be left out."], "caution": "The crystal's structure or ground state is in some doubt; see the notes after the results.", "structure": {"cell": {"a": 10.365, "b": 4.228, "c": 10.377, "beta": 109.5}, "sites": [["Ti", "1a", 0, 0, 0], ["Ti", "1a", 0.242, 0, 0.7521], ["Ti", "1a", 0.4932, 0, 0.4865], ["Ti", "1a", 0.7484, 0, 0.2462], ["Ti", "1b", 0.1203, 0.5, 0.363], ["Ti", "1b", 0.3678, 0.5, 0.1224], ["Ti", "1b", 0.6268, 0.5, 0.8768], ["Ti", "1b", 0.8684, 0.5, 0.6208], ["Rh", "1a", 0.2417, 0, 0.9986], ["Rh", "1a", 0.4967, 0, 0.7472], ["Rh", "1a", 0.7386, 0, 0.4892], ["Rh", "1a", 0.9984, 0, 0.2416], ["Rh", "1b", 0.1186, 0.5, 0.6287], ["Rh", "1b", 0.3684, 0.5, 0.3623], ["Rh", "1b", 0.6286, 0.5, 0.1279], ["Rh", "1b", 0.8779, 0.5, 0.8781], ["Sb", "1a", 0.4963, 0, 0.9988], ["Sb", "1a", 0.7474, 0, 0.7461], ["Sb", "1a", 0.9955, 0, 0.4949], ["Sb", "1b", 0.3691, 0.5, 0.6189], ["As", "1a", 0.2455, 0, 0.2447], ["As", "1b", 0.1212, 0.5, 0.8745], ["As", "1b", 0.6196, 0.5, 0.3692], ["As", "1b", 0.8733, 0.5, 0.1222]], "relaxed_in": "r²SCAN", "starting_structure": "a calculated one from the Open Quantum Materials Database"}, "values": {"host_band_gap_eV": 1.5, "stable_charges": [1, -1], "transition_levels": [{"charges": "+1/-1", "above_valence_band_eV": 0.89, "below_conduction_band_eV": 0.6}]}, "ground_state": {"method": "r²SCAN", "program": "our DFT code", "energy_above_hull_meV_per_atom": 18, "magnetic_order": "none"}, "notes_on_the_results": {"notes": ["VASP then ran HSE06 on three of the defect's structures and on the perfect cell, with the atoms held. Those are the states that were stable in r²SCAN or might become so, and the hybrid hasn't tested any other charge. The valence-band top is the perfect cell's highest level, moved by r²SCAN's step from its k-point to the true top, and the gap of 1.5 eV is HSE06's by our DFT code. These values leave out spin–orbit coupling, which narrows the ground state's gap by 0.04 eV.", "As the Fermi level rises through the gap, the defect's charge goes from +1 to −1. (+1/−1) lies 0.89 eV above the valence-band top and 0.60 eV below the conduction-band bottom. It takes more than one electron at once (negative U), and there the charge 0 lies 0.58 eV higher.", "Counting from the valence-band top, the study from r²SCAN's energies, in the same gap, has (+1/−1) at 0.93 eV.", "At a charge of +1, it has 1 Rh at 1.62 Å. At a charge of −1, it has 1 Ti at 1.74 Å.", "The remaining notes are on the crystal's structure and ground state.", "Without spin–orbit coupling, a narrow gap in r²SCAN of a compound of Sb, Te, Hg or Tl can be too wide as well as too narrow."]}, "run_times": {"this_property": ["Our DFT code, r²SCAN single point (24 atoms, 24 k-points): 48 s on 4 vCPUs (Intel Xeon).", "Our DFT code, HSE06 single point with band energies (24 atoms, 48 k-points, bands at 3 k-points): 10 min on 32 vCPUs (Intel Xeon).", "Our DFT code, r²SCAN single point with band energies (24 atoms, 48 k-points, bands at 4 k-points): 10 s on 16 vCPUs (AMD EPYC).", "Our DFT code, r²SCAN DFPT Γ-point phonons, permittivity and Born charges with their ground state (24 atoms, 60 k-points, further k-points of its own for the field's response): 14 min on 16 vCPUs (Intel Xeon).", "pydefect, finite-size charge corrections, 18 runs: 2 to 3 s each on 4 vCPUs, summing to 37 s.", "Its runs, timed or not, include those on the perfect crystal, and the semilocal search for the defect's structures."]}}